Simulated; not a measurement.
{"formula": "BeAlSiO4(OH)", "space_group": "P2_1/c", "property": "the elastic constants, and the bulk, shear and Young's moduli, in a hybrid", "method": {"name": "small strains in a hybrid, starting from the crystal as relaxed in HSEsol", "program": "dft", "run_in": "HSEsol", "as_run": ["The DFT code strained the relaxed crystal in HSEsol. Its stresses are corrected for a coarse k-mesh by runs of r²SCAN."], "in_general": "The crystal is strained slightly along each independent direction, in the hybrid that relaxed it and its own magnetic order. Each cell's atoms are relaxed on a coarse k-mesh, and r²SCAN's change of stress on a fine one corrects for that, except in a magnetic or correlated insulator, or where a strain nearly closes r²SCAN's gap. The moduli are Hill's means at 0 K. The DFT code relaxes the crystal and each strained cell's atoms, and gives the stresses. Our own scripts combine them and fit the constants."}, "notes": ["The DFT code strained the relaxed crystal in HSEsol. Its stresses are corrected for a coarse k-mesh by runs of r²SCAN."], "values": {"bulk_modulus_in_GPa": 160, "shear_modulus_in_GPa": 101, "Young's_modulus_in_GPa": 250}, "structure": {"cell": {"a": 4.602, "b": 14.243, "c": 4.751, "beta": 100.21}, "sites": [["Be", "4e", 0.043, 0.1989, 0.3268], ["Al", "4e", 0.4579, 0.555, 0.2484], ["H", "4e", 0.5142, 0.2046, 0.478], ["Si", "4e", 0.0365, 0.6002, 0.6767], ["O", "4e", 0.0275, 0.7003, 0.8436], ["O", "4e", 0.1519, 0.6229, 0.3781], ["O", "4e", 0.2635, 0.5321, 0.8815], ["O", "4e", 0.2893, 0.0531, 0.8992], ["O", "4e", 0.3791, 0.1681, 0.342]], "relaxed_in": "HSEsol", "starting_structure": "a measured one from the Crystallography Open Database"}, "notes_on_the_results": {"notes": ["Elastic constants in GPa (atoms relaxed under strains of about 1%, x along a and y in the plane of a and b): C₁₁ = 298, C₁₂ = 89.3, C₁₃ = 107, C₂₂ = 266, C₂₃ = 83.7, C₃₃ = 331, C₄₄ = 109, C₅₅ = 114, C₆₆ = 84.2, C₁₅ = 15.3, C₂₅ = 15.6, C₃₅ = −9.9, C₄₆ = 13.3.", "A polycrystal, by Hill's mean: bulk modulus 160 GPa, shear modulus 101 GPa, Young's modulus 250 GPa, Poisson's ratio 0.24.", "Held at the hybrid's lattice and not its own, and with its atoms relaxed, r²SCAN gives a bulk modulus of 167 GPa and a shear modulus of 103 GPa."]}, "run_times": {"this_calculation": ["r²SCAN relaxation in a fixed cell for the elastic constants, 9 runs (36 atoms, 72 k-points): from 16 s (6 steps) to 1.7 min (5 steps) on 16 vCPUs, summing to 5.8 min.", "HSEsol relaxation in a fixed cell for the elastic constants, 8 runs (36 atoms, 12 k-points): from 1.8 min to 4.0 min (both of those: 5 steps) on 16 vCPUs, summing to 21 min.", "r²SCAN single point for the elastic constants, 8 runs (36 atoms, 12 k-points): 9 to 12 s each on 4 vCPUs (Intel Xeon), summing to 82 s.", "r²SCAN single point for the elastic constants, 8 runs (36 atoms, 72 k-points): 6 to 25 s each on 16 vCPUs, summing to 73 s.", "Together these used 7.6 vCPU-hours."]}}